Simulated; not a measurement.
{"formula": "MgZr2O5", "space_group": "Cmcm", "property": "refractive index and optical absorption", "method": {"name": "r²SCAN by independent particles, moved to HSE06's gap, without excitons, local fields, phonons or spin–orbit coupling", "program": "dft", "known_error": "In our tests on 54 crystals with direct gaps over 1.2 eV, it missed the refractive index measured below the gap by 3% on average, while Abbe numbers were about a quarter too high, and absorption near the edge was often only half the measured."}, "notes": ["The onsets share the error of HSE06's gap. In our tests on 19 crystals other than halides to which it gave over 6 eV, HSE06 missed the measured gap, mostly an edge of absorption, by 0.65 eV on average, and was usually too narrow.", "Coordinates of k are in the reciprocal axes of the conventional cell.", "The remaining notes are on the crystal's structure and ground state.", "The gap in r²SCAN is typically 20 to 30% too narrow, by our tests."], "values": {"refractive_index_at_long_wavelengths": 1.89, "electronic_permittivity": 3.56, "refractive_index_at_589_nm": 1.92, "refractive_index_at_589_nm_by_polarisation": {"along a": 1.9, "along b": 1.96, "along c": 1.89}, "birefringence_at_long_wavelengths": 0.062, "birefringence_at_589_nm": 0.066, "abbe_number": 43, "onset_of_direct_absorption_at_1_per_μm_eV": 6.19, "onset_above_band_gap_eV": 0.14, "onset_of_direct_absorption_at_10_per_μm_eV": 6.56, "direct_absorption_at_589_nm_per_μm": 0, "efficiency_of_an_ideal_solar_cell_0.5_μm_thick_by_direct_absorption_percent": 0.0}, "structure": {"cell": {"a": 3.976, "b": 10.375, "c": 10.457}, "sites": [["Mg", "4c", 0, 0.1851, 0.25], ["Zr", "8f", 0, 0.1369, 0.5692], ["O", "4c", 0, 0.769, 0.25], ["O", "8f", 0, 0.0486, 0.1138], ["O", "8f", 0, 0.3049, 0.069]], "relaxed_in": "r²SCAN", "starting_structure": "a calculated one from the Open Quantum Materials Database"}, "ground_state": {"method": "r²SCAN", "program": "dft", "energy_above_hull_meV_per_atom": 54, "magnetic_order": "none"}, "notes_on_the_results": {"notes": ["Every transition is moved up by 1.14 eV, which makes the least direct gap 6.17 eV, as in HSE06. The band gap in HSE06 is 6.04 eV, and without phonons nothing is absorbed between the two.", "The transition across r²SCAN's least direct gap, at the zone-boundary point k = (0, 1, 0), is weak: its Kane energy 2|p|²/m is 0.88 eV, as a mean over polarisations (2.6 along a, 0.00 along b and 0.00 along c). The first transition at that point whose mean Kane energy is 1 eV or more lies 0.13 eV higher.", "Some polarisation reaches 1 per μm at 6.17 eV, and at 6.50 eV all of them do, a spread of 0.34 eV. By axis, it is first reached at 6.17 eV along a, 6.50 eV along b and 6.28 eV along c.", "Up to 13 eV, the mean ε₂, smoothed, has peaks of 5.6 at 7.7 eV and 5.2 at 11.1 eV."]}, "run_times": {"this_property": ["HSE06 single point with band energies (16 atoms, 24 k-points, bands at 3 k-points): 57 s on 16 vCPUs (AMD EPYC).", "r²SCAN single point with independent-particle optics, 2 runs (16 atoms, 80 k-points): 9 s (1 k-point for the optics, 51 empty bands) and 2.9 min (68 empty bands) on 4 vCPUs (AMD EPYC).", "Together these used 27 vCPU-minutes."]}}